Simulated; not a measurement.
{"formula": "C12H12O6P2", "space_group": "P2_1/c", "property": "spin–orbit splittings at the band edges", "method": {"name": "r²SCAN with spin–orbit coupling", "program": "dft", "known_error": "In our tests on 11 semiconductors with no atom heavier than tellurium, r²SCAN's split-off energies were typically 5% under the measured ones (in Carrier and Wei, arXiv:cond-mat/0403409), while its gaps are usually too narrow, and its spin splittings have had only one test against measurement (Sakano et al., arXiv:1205.3005)."}, "notes": ["The bands, and so the gap, were made self-consistent with spin–orbit coupling, with no atom moved.", "The crystal has an inversion, which with time reversal keeps every level twofold, so no band's spins are split.", "Coordinates of k are in the reciprocal axes of the conventional cell.", "The remaining notes are on the crystal's structure and ground state.", "In a crystal of molecules, the gap in r²SCAN+rVV10 was typically 35 to 45% narrower than by G₀W₀ in our tests."], "structure": {"cell": {"a": 13.05, "b": 6.896, "c": 6.628, "beta": 100.14}, "sites": [["C", "4e", 0.0498, 0.0019, 0.461], ["C", "4e", 0.0544, 0.0698, 0.2632], ["C", "4e", 0.143, 0.562, 0.0814], ["C", "4e", 0.1478, 0.0785, 0.1913], ["C", "4e", 0.2366, 0.5543, 1.01], ["C", "4e", 0.2401, 0.0181, 0.3146], ["H", "4e", 0.0153, 0.6182, 0.3373], ["H", "4e", 0.1447, 0.6183, 0.2344], ["H", "4e", 0.1488, 0.1319, 0.0377], ["H", "4e", 0.307, 0.6053, 0.107], ["H", "4e", 0.3636, 0.1139, 0.9041], ["H", "4e", 0.4909, 0.6766, 0.7848], ["P", "4e", 0.3604, 0.0408, 0.2245], ["O", "4e", 0.3367, 0.0085, 0.9886], ["O", "4e", 0.4087, 0.2382, 0.2753], ["O", "4e", 0.4249, 0.6308, 0.83]], "relaxed_in": "r²SCAN+rVV10", "starting_structure": "a measured one from the Crystallography Open Database"}, "values": {"r²SCAN_gap_without_the_coupling_eV": 3.2, "r²SCAN_gap_with_the_coupling_eV": 3.2, "valence_top_at": "Γ", "conduction_bottom_at": "near k = (0.33, 0, −0.25)", "valence_spin_splitting_meV": 0, "valence_spin_splitting_coefficient_α_eV_Å": 0, "conduction_spin_splitting_meV": 0, "conduction_spin_splitting_coefficient_α_eV_Å": 0}, "ground_state": {"method": "r²SCAN+rVV10", "program": "dft", "energy_above_hull_meV_per_atom": 107, "magnetic_order": "none"}, "notes_on_the_results": {"notes": ["Without the coupling, neither edge is a threefold level that lies clear of the other bands, so no split-off energy is given."]}, "run_times": {"this_property": ["r²SCAN single point, 2 runs (64 atoms): 7 s (24 k-points) and 13 s (72 k-points) on 16 vCPUs (AMD EPYC).", "r²SCAN single point with band energies, 2 runs (64 atoms, 24 k-points): 13 s (bands at 30 k-points) and 20 s (bands at 55 k-points) on 16 vCPUs (AMD EPYC).", "r²SCAN+SOC single point with band energies (64 atoms, 24 k-points, with a search for the band edges over many further k-points): 30 s on 16 vCPUs (AMD EPYC).", "Together these used 22 vCPU-minutes."]}}